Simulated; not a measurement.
{"material": "amorphous SiO₂/largely crystalline HfO₂ with an oxide layer of 50% Cs and 50% Hg", "family": "dipole layers between amorphous silica and largely crystalline hafnia", "design": {"dopant": "Hg", "codopant": "Cs", "share": 50}, "added_cations_1e14_per_cm2": {"Cs": 3.63, "Hg": 3.63}, "method": "Learned potentials made this structure. NEP89 quenched the two films, and PET-MAD relaxed them, and then, with every mass set to 25 u, melted the middle of the stack at 5000 K, held it at 3200 K for 4.5 ps, cooled it to 1400 K in 9 ps and then to 100 K, and relaxed it. r²SCAN at 500 eV (PAW, Γ point, dipole correction) then relaxed it for up to 12 steps, towards 0.12 eV/Å. Atoms tagged 0 stayed where the potentials put them, and those tagged 2 moved as one body. The undoped stacks' and crystalline oxides' values were calculated beforehand in the DFT code, with the same PAW files. A threshold shift is the vacuum step of a blank, which is the same stack with a layer of HfO₂, less this stack's.", "check_against_measurements": "This method missed its check: for six elements, differences between mean shifts were 0.32 V off, where 0.25 was allowed and predicting no change gives 0.44. That supports a large change's direction, and not its size. The other quantities are unchecked. No measured shift was compared for Cs. No measured shift was compared for Hg.", "limits": "There is no silicon channel, gate metal or fixed charge, and the layer was put at the interface by hand. The potentials have no explicit long-range electrostatics. PET-MAD's energies favour large dipoles more than r²SCAN's do, so it probably exaggerates differences between layers. The slab's free faces can set its gap. The melt's height is fixed by an assumed volume for each oxide, which the added thickness mostly repeats.", "note": "This is one small glass. Its step scatters from glass to glass by 0.6 to 1.2 V, depending on the layer, so only the mean of many is a prediction. A state's shares are as the DFT code divides it among the atoms, and another division would give other shares.", "zero_of_the_shifts": "The blank only adds HfO₂ to HfO₂, which should shift nothing, yet its vacuum step lies 0.26 ± 0.05 V from that of the stack with no layer, for an unknown cause. So the zero of these shifts is unsure by about that much, and those from the blank were mostly more negative than the measured ones.", "threshold_shift_of_all_cells_V": {"mean": -1.656, "standard_error": 0.107, "cells": 99, "mean_from_the_stack_with_no_layer": -1.392}, "r2SCAN": {"vacuum_step_hafnia_less_silica_eV": -0.146, "slab_gap_eV": 2.204, "highest_filled_state_shares": {"Si": 0.0, "O": 0.94, "Hf": 0.06, "Hg": 0.0, "Cs": 0.0}, "lowest_empty_state_shares": {"Si": 0.05, "O": 0.51, "Hf": 0.0, "Hg": 0.43, "Cs": 0.01}, "threshold_shift_V": -1.25, "largest_force_left_eV_per_angstrom": 0.113, "dopants": {"Cs": {"effective_coordination_number": 6.41, "oxygen_bond_angstrom": 3.198, "share_of_its_oxygens_on_Si": 0.75, "share_of_its_oxygens_on_Hf": 0.46}, "Hg": {"effective_coordination_number": 2.79, "oxygen_bond_angstrom": 2.104, "share_of_its_oxygens_on_Si": 0.67, "share_of_its_oxygens_on_Hf": 0.42}}, "Si_O_Si_bridges": 44, "oxygens_on_one_Si": 9, "O_O_bonds": 0}, "structure_from_the_learned_potentials": {"cell_angstrom": [10.5, 10.5, 30.0], "elements": "Si O O Si O O O O O O O O O O Si O O O O Si O Si O Si O O O Si O O Si O Si Si O O O O O Si O O Si Si Si Si Si O O O O O O Si Si O O O Si Si Si Si O O O O O O Si Si O O O O Hf O O Hf Hf O O Hf O O O O O Hf Hf O O Hf Hf O O Hf O O O O O Hf O O O Hf Hf Hf O O Hf O O O Hf O O O O O O O O Hf O Hf Hf Hf Hf O O O O O O O O Hf Hf Hf Hf O O O Hg O Cs Cs O Cs O Hg Cs O Hg O Hg O", "tags": "10011111001101001000000010101101100110010001010000011001001111001111100122122122222111111222112121112121222112121222112211221121211122121222111111111111111111", "positions_angstrom": [[6.029, 5.949, 9.945], [6.033, 1.217, 6.499], [3.886, 8.082, 8.815], [4.859, 7.251, 12.449], [0.419, 1.658, 12.177], [9.909, 6.402, 11.994], [10.328, 0.449, 9.932], [7.121, 4.906, 10.542], [4.447, 2.524, 8.226], [1.002, 2.716, 5.462], [1.971, 6.382, 11.628], [6.218, 2.569, 11.393], [8.086, 0.843, 8.185], [1.61, 8.08, 10.011], [3.244, 1.565, 8.755], [6.092, 9.52, 8.031], [3.569, 8.19, 12.274], [9.304, 9.105, 8.234], [6.905, 5.936, 6.228], [1.547, 9.244, 6.066], [5.449, 5.414, 8.478], [9.769, 4.477, 8.695], [0.288, 3.91, 7.595], [2.596, 6.413, 6.189], [8.85, 8.153, 13.576], [10.462, 9.365, 5.787], [10.228, 6.183, 14.627], [6.982, 0.121, 7.201], [5.018, 6.585, 13.946], [4.95, 6.184, 11.177], [2.14, 1.703, 6.077], [8.746, 3.21, 11.948], [5.594, 5.917, 15.458], [4.805, 9.402, 9.002], [7.857, 9.764, 6.133], [9.024, 3.187, 9.235], [5.07, 4.426, 15.742], [8.753, 5.523, 8.005], [1.642, 5.239, 5.591], [10.208, 3.096, 12.698], [5.622, 3.816, 6.326], [9.032, 7.354, 6.17], [8.516, 5.862, 6.441], [10.191, 7.247, 13.399], [4.952, 2.414, 6.675], [1.131, 0.766, 10.964], [9.152, 8.893, 6.598], [4.192, 6.049, 6.17], [2.104, 0.169, 5.525], [2.278, 7.878, 5.484], [9.487, 4.816, 5.58], [2.392, 1.627, 10.195], [1.776, 9.93, 11.568], [5.515, 5.344, 6.842], [2.284, 7.912, 8.566], [5.426, 9.63, 10.46], [2.138, 6.531, 7.744], [2.01, 1.713, 7.713], [9.019, 10.305, 9.265], [1.982, 8.17, 11.68], [0.631, 5.556, 11.303], [7.222, 3.788, 11.801], [3.814, 0.082, 8.593], [1.738, 9.137, 7.67], [0.18, 5.268, 9.788], [1.006, 8.158, 13.1], [6.772, 7.407, 9.772], [9.93, 3.299, 14.266], [6.738, 8.713, 10.743], [0.465, 4.179, 6.004], [3.65, 2.209, 5.728], [4.917, 6.871, 16.614], [7.284, 10.188, 24.471], [2.036, 3.177, 24.489], [7.025, 8.49, 20.362], [2.036, 10.181, 24.477], [4.479, 6.674, 24.538], [2.065, 8.434, 20.41], [5.908, 3.177, 22.997], [9.723, 3.18, 24.535], [7.283, 3.184, 24.465], [0.663, 10.182, 23.005], [9.725, 6.684, 24.529], [6.096, 10.262, 20.918], [1.162, 4.923, 18.956], [0.978, 3.177, 20.887], [3.293, 6.87, 19.853], [7.105, 1.384, 20.174], [7.321, 5.068, 20.375], [2.036, 6.684, 24.487], [4.479, 3.172, 24.533], [0.665, 3.183, 23.014], [2.616, 4.746, 20.288], [8.445, 7.004, 20.059], [10.048, 4.931, 22.719], [10.14, 10.373, 19.089], [2.072, 8.429, 22.525], [0.57, 8.436, 18.905], [8.295, 9.864, 19.618], [3.818, 2.3, 16.906], [7.32, 8.431, 22.52], [10.44, 3.191, 19.158], [10.047, 8.433, 22.713], [0.868, 6.702, 20.915], [2.075, 4.934, 22.532], [8.578, 8.432, 24.102], [3.328, 1.424, 24.11], [10.166, 6.452, 19.186], [6.262, 1.897, 18.483], [7.322, 4.939, 22.516], [2.397, 1.3, 20.463], [4.479, 10.174, 24.535], [7.705, 3.443, 16.458], [9.725, 10.182, 24.528], [8.575, 1.432, 24.099], [7.319, 1.432, 22.513], [9.778, 0.034, 17.12], [5.984, 6.602, 20.848], [10.047, 1.435, 22.715], [4.792, 1.425, 22.714], [1.112, 1.416, 18.881], [6.419, 5.125, 18.577], [4.797, 4.928, 22.722], [3.328, 8.424, 24.111], [6.519, 3.233, 20.853], [4.947, 6.556, 18.639], [8.575, 4.931, 24.102], [9.182, 4.818, 15.852], [5.909, 10.178, 23.003], [6.742, 4.521, 13.131], [0.766, 10.196, 20.901], [9.572, 6.101, 17.324], [2.072, 1.436, 22.525], [4.796, 8.425, 22.72], [3.476, 2.937, 20.42], [7.285, 6.683, 24.481], [0.791, 4.147, 12.099], [0.666, 6.682, 23.01], [5.914, 6.678, 23.008], [3.331, 4.925, 24.115], [5.308, 3.452, 17.558], [6.287, 8.178, 12.246], [3.206, 10.03, 20.054], [9.16, 4.598, 19.76], [1.973, 2.987, 16.769], [10.49, 3.496, 17.028], [7.624, 8.646, 16.512], [3.714, 3.551, 13.084], [5.917, 8.277, 18.783], [1.917, 8.748, 15.95], [8.038, 9.684, 10.477], [7.036, 2.554, 9.394], [8.026, 0.484, 13.308], [9.06, 1.757, 19.603], [8.64, 1.684, 16.728], [7.237, 5.965, 15.529], [7.692, 6.37, 13.242], [3.946, 4.675, 18.609]]}, "structure_after_r2SCAN": {"cell_angstrom": [10.5, 10.5, 30.0], "elements": "Si O O Si O O O O O O O O O O Si O O O O Si O Si O Si O O O Si O O Si O Si Si O O O O O Si O O Si Si Si Si Si O O O O O O Si Si O O O Si Si Si Si O O O O O O Si Si O O O O Hf O O Hf Hf O O Hf O O O O O Hf Hf O O Hf Hf O O Hf O O O O O Hf O O O Hf Hf Hf O O Hf O O O Hf O O O O O O O O Hf O Hf Hf Hf Hf O O O O O O O O Hf Hf Hf Hf O O O Hg O Cs Cs O Cs O Hg Cs O Hg O Hg O", "tags": "10011111001101001000000010101101100110010001010000011001001111001111100122122122222111111222112121112121222112121222112211221121211122121222111111111111111111", "positions_angstrom": [[6.065, 5.981, 9.908], [6.033, 1.217, 6.499], [3.886, 8.082, 8.815], [4.877, 7.301, 12.369], [0.427, 1.692, 12.121], [9.966, 6.484, 11.863], [10.355, 0.472, 9.888], [7.159, 4.938, 10.488], [4.447, 2.524, 8.226], [1.002, 2.716, 5.462], [2.03, 6.408, 11.581], [6.237, 2.628, 11.381], [8.086, 0.843, 8.185], [1.575, 8.091, 9.984], [3.244, 1.565, 8.755], [6.092, 9.52, 8.031], [3.601, 8.251, 12.173], [9.304, 9.105, 8.234], [6.905, 5.936, 6.228], [1.547, 9.244, 6.066], [5.449, 5.414, 8.478], [9.769, 4.477, 8.695], [0.288, 3.91, 7.595], [2.596, 6.413, 6.189], [8.872, 8.228, 13.406], [10.462, 9.365, 5.787], [10.277, 6.25, 14.478], [6.982, 0.121, 7.201], [5.014, 6.641, 13.849], [4.978, 6.218, 11.119], [2.14, 1.703, 6.077], [8.774, 3.262, 11.854], [5.636, 6.027, 15.345], [4.805, 9.402, 9.002], [7.857, 9.764, 6.133], [9.044, 3.158, 9.186], [5.121, 4.536, 15.596], [8.753, 5.523, 8.005], [1.642, 5.239, 5.591], [10.23, 3.138, 12.622], [5.622, 3.816, 6.326], [9.032, 7.354, 6.17], [8.516, 5.862, 6.441], [10.213, 7.325, 13.273], [4.952, 2.414, 6.675], [1.151, 0.805, 10.923], [9.152, 8.893, 6.598], [4.192, 6.049, 6.17], [2.104, 0.169, 5.525], [2.278, 7.878, 5.484], [9.487, 4.816, 5.58], [2.407, 1.68, 10.18], [1.829, 9.975, 11.485], [5.515, 5.344, 6.842], [2.284, 7.912, 8.566], [5.453, 9.669, 10.436], [2.138, 6.531, 7.744], [2.01, 1.713, 7.713], [9.043, 10.319, 9.251], [2.008, 8.212, 11.628], [0.685, 5.594, 11.246], [7.257, 3.854, 11.765], [3.814, 0.082, 8.593], [1.738, 9.137, 7.67], [0.219, 5.266, 9.743], [1.038, 8.221, 13.011], [6.801, 7.444, 9.731], [9.917, 3.35, 14.171], [6.767, 8.746, 10.709], [0.465, 4.179, 6.004], [3.65, 2.209, 5.728], [4.962, 7.002, 16.464], [7.394, 10.369, 24.217], [2.146, 3.358, 24.235], [7.124, 8.675, 20.108], [2.147, 10.362, 24.223], [4.59, 6.855, 24.284], [2.152, 8.626, 20.169], [6.019, 3.358, 22.743], [9.834, 3.362, 24.281], [7.394, 3.365, 24.211], [0.774, 10.363, 22.751], [9.836, 6.865, 24.275], [6.2, 10.433, 20.67], [1.257, 5.103, 18.698], [1.091, 3.364, 20.637], [3.374, 7.051, 19.642], [7.217, 1.544, 19.947], [7.428, 5.232, 20.137], [2.146, 6.865, 24.233], [4.59, 3.353, 24.279], [0.776, 3.364, 22.76], [2.689, 4.924, 20.058], [8.531, 7.171, 19.82], [10.159, 5.112, 22.465], [10.242, 10.546, 18.827], [2.182, 8.61, 22.271], [0.666, 8.6, 18.656], [8.404, 10.028, 19.366], [3.873, 2.447, 16.739], [7.431, 8.612, 22.266], [10.529, 3.365, 18.938], [10.157, 8.614, 22.459], [0.965, 6.875, 20.669], [2.186, 5.115, 22.278], [8.689, 8.613, 23.848], [3.438, 1.605, 23.856], [10.256, 6.627, 18.975], [6.331, 2.012, 18.277], [7.432, 5.12, 22.262], [2.5, 1.479, 20.209], [4.589, 10.355, 24.281], [7.733, 3.56, 16.324], [9.835, 10.363, 24.274], [8.685, 1.613, 23.845], [7.429, 1.613, 22.259], [9.86, 0.174, 16.864], [6.071, 6.772, 20.58], [10.158, 1.616, 22.461], [4.903, 1.606, 22.46], [1.206, 1.598, 18.628], [6.51, 5.265, 18.351], [4.908, 5.109, 22.468], [3.438, 8.605, 23.857], [6.626, 3.402, 20.603], [5.056, 6.716, 18.506], [8.686, 5.112, 23.848], [9.198, 4.925, 15.721], [6.02, 10.359, 22.749], [6.785, 4.583, 13.089], [0.862, 10.374, 20.641], [9.615, 6.247, 17.129], [2.182, 1.618, 22.271], [4.906, 8.606, 22.466], [3.578, 3.107, 20.17], [7.396, 6.864, 24.227], [0.822, 4.186, 12.041], [0.777, 6.863, 22.756], [6.025, 6.859, 22.754], [3.441, 5.106, 23.861], [5.381, 3.586, 17.409], [6.299, 8.225, 12.198], [3.303, 10.203, 19.81], [9.271, 4.772, 19.559], [2.031, 3.125, 16.575], [10.549, 3.638, 16.829], [7.749, 8.749, 16.335], [3.746, 3.612, 13.064], [6.01, 8.458, 18.537], [2.134, 8.382, 15.863], [8.063, 9.719, 10.459], [7.105, 2.482, 9.466], [8.041, 0.554, 13.285], [9.162, 1.92, 19.358], [8.71, 1.812, 16.54], [7.277, 6.084, 15.388], [7.732, 6.432, 13.131], [4.034, 4.858, 18.414]]}, "run_times": ["melt and quench of 2 cells with the learned potential PET-MAD, 64 runs (158 atoms): 2,548 to 8,130 s each on 4 vCPUs (AMD EPYC, Intel Xeon).", "r²SCAN relaxation, 119 runs (158 atoms): 164 to 1,508 s each on 16 vCPUs (AMD EPYC, Intel Xeon).", "HSE06 single point, 3 runs (158 atoms): 474 to 675 s each on 16 vCPUs (AMD EPYC)."]}